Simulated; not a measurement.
{"formula": "SrIrAs", "space_group": "I4_1md", "property": "relaxed structure and formation energy", "method": {"name": "r²SCAN", "program": "our DFT code", "known_error": "On compounds other than oxides and halides in our tests, it missed measured formation enthalpies by 0.06 eV per atom and volumes by 1.6% on average. Its competing phases and elements may have used any of our builds. Put on one zero, their energies agreed within 0.13 meV per atom in nine of ten, but about one magnetic run in fifty ended in another state."}, "notes": ["A learned potential took the relaxation's first steps, and DFT finished it. No distortion of lower symmetry was looked for, except any that an order of spins or orbitals brings, so the crystal may be unstable against one.", "The values with spin–orbit coupling rest on a further run, with no atom moved. All the others leave it out. In our tests on six compounds, our DFT code and VASP differed by 0.01 eV per atom on average in the coupling's effect on the formation energy.", "The hull is built from a list of measured and predicted phases of these elements, in the same method. Most of those were relaxed by a learned potential and then loosely by DFT, which in a few left the potential's cell as it was.", "In our tests the cohesive energies of 22 transition metals missed by 0.4 eV per atom on average, and a compound carries its elements' errors in proportion.", "The states at the Fermi level are averaged over about 0.1 eV.", "The formation energy is relative to fcc Sr (ferromagnetic in r²SCAN, unlike the real metal; the moments lower that metal by about 8 meV per Sr atom), fcc Ir and black As (not its usual form)."], "structure": {"cell": {"a": 4.395, "c": 14.077}, "sites": [["Sr", "4a", 0, 0, 0], ["Ir", "4a", 0, 0, 0.4117], ["As", "4a", 0, 0, 0.5827]], "relaxed_in": "r²SCAN", "before_relaxation": {"source": "a calculated one from the Alexandria database", "space_group": "I4_1md", "cell": {"a": 4.424, "c": 14.201}, "sites": [["Sr", "4a", 0, 0, 0], ["Ir", "4a", 0, 0, 0.412], ["As", "4a", 0, 0, 0.583]]}}, "values": {"formation_energy_eV_per_atom": -0.825, "energy_above_hull_meV_per_atom": 77, "cohesive_energy_eV_per_atom": 4.75, "band_gap_eV": 0.0, "states_at_fermi_level_per_eV_per_atom": 0.48, "unenhanced_sommerfeld_coefficient_mJ_per_K2_per_mol_of_atoms": 1.13, "density_g_per_cm3": 8.66, "volume_Å3_per_atom": 22.66, "magnetic_order": "none", "formation_energy_with_spin_orbit_eV_per_atom": -0.81, "band_gap_with_spin_orbit_eV": 0.0, "states_at_fermi_level_with_spin_orbit_per_eV_per_atom": 0.42, "dimensions_of_bonding": 3, "is_polar": true, "nearest_neighbours_Å": {"Ir–As": 2.41, "Sr–Ir": 3.16}, "neighbours": {"Sr": "6 Ir (2 at 3.16 and 4 at 3.35 Å) and 6 As (2 at 3.22 and 4 at 3.32 Å) [SrAs₆ trigonal prism]", "Ir": "3 As (1 at 2.41 and 2 at 2.46 Å) and 6 Sr (2 at 3.16 and 4 at 3.35 Å) [IrAs₃ trigonal plane]", "As": "3 Ir (1 at 2.41 and 2 at 2.46 Å) and 6 Sr (2 at 3.22 and 4 at 3.32 Å)"}, "lowest_mixture_of_other_formulas": [{"formula": "Sr5As4", "space_group": "Cmce", "share_of_atoms": 0.5, "formation_energy_eV_per_atom": -1.346, "structure_is_by_analogy": true}, {"formula": "SrIr2As2", "space_group": "P3_221", "share_of_atoms": 0.278, "formation_energy_eV_per_atom": -0.725, "structure_is_by_analogy": true}, {"formula": "Ir", "share_of_atoms": 0.222}], "energy_above_that_mixture_meV_per_atom": 50}, "notes_on_the_results": {"notes": ["Through its 6 As, Sr shares faces with 2 Sr, edges with 6 Sr and 6 Ir, and corners with 12 Sr (Sr–As–Sr 135 to 139°) and 6 Ir. Through its 3 As, Ir shares edges with 6 Sr, and corners with 6 Sr and 6 Ir (Ir–As–Ir 117 to 126°).", "The crystal lies 77 meV per atom above another structure of this formula, one built by analogy with a form of SrIrP, in space group P2_13. That structure has a formation energy of −0.902 eV per atom and 23.3 Å³ per atom, and is listed with 12 atoms in its primitive cell. On its own mesh of k-points, that structure's gap is zero in r²SCAN.", "No lower state came from starting with parallel spins."]}, "run_times": {"relaxation_and_ground_state": ["The learned potential PET-MAD, first guess at the structure, which DFT may not use (6 atoms): 20 s on 4 vCPUs (AMD EPYC).", "Our DFT code, r²SCAN single point, 5 runs (6 atoms): from 14 s (243 k-points, light settings) to 29 s (800 k-points) on 4 vCPUs (Intel Xeon), summing to 1.7 min.", "Our DFT code, r²SCAN relaxation (6 atoms, 288 k-points, 4 steps): 21 s on 4 vCPUs (Intel Xeon).", "Our DFT code, r²SCAN single point with band energies (6 atoms, 400 k-points, bands at 172 k-points): 53 s on 4 vCPUs (Intel Xeon).", "Our DFT code, r²SCAN single point with density of states (6 atoms, 147 k-points, 1,176-point k-mesh for the density of states): 32 s on 4 vCPUs (Intel Xeon).", "Our DFT code, r²SCAN+SOC single point with density of states (6 atoms, 147 k-points, 1,176-point k-mesh for the density of states): 19 s on 16 vCPUs (Intel Xeon).", "Together these used 20 vCPU-minutes."]}}